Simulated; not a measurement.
{"formula": "C17H19N", "space_group": "P-1", "property": "orbital make-up of the electronic states", "method": {"name": "r²SCAN+rVV10, with Löwdin's projections of the states", "program": "our DFT code", "known_error": "In our tests on 61 crystals, our DFT code and VASP agreed within 0.05 eV on a centre and 1 point on a share nine times in ten, but another choice of orbitals often changes a share by 10 to 60% of itself, and typically moves a centre by 0.1 eV, or by 0.3 for an early metal's d and 0.7 for a metal's p."}, "notes": ["Our DFT code projects the states on free atoms' orbitals, made orthogonal by Löwdin's method, and our own script averages over energy, so counts and shares are approximate.", "A shell's centre is the mean energy of the middle 80% of its filled states, over all its element's atoms, and its marks are the means around their 10% and 90% points. Its count includes its share of the bonds, so a formally empty shell has one too.", "What a shell has below the lowest energy that is counted, as in the 2s bands of N, O and F, is left out, so its count can be short.", "Energies are from the valence-band top, and states are counted down to −12 eV. A shell may have gaps between its marks, so its centre is a mean and needn't be a level. Weight in a distant band can pull a mark far out, and the centre too.", "The shares of the highest filled and the lowest empty state are means over any states that are degenerate with them. Those within 0.3 eV can differ, since a flatter band nearby can outweigh that state.", "The rest of the states lies in shells that aren't named, such as most elements' outer s, or in no orbital, as between the atoms.", "The remaining notes are on the crystal's structure and ground state.", "In a crystal of molecules, the gap in r²SCAN+rVV10 was typically 35 to 45% narrower than by G₀W₀ in our tests."], "values": {"filled_shells": {"C 2p": {"electrons_per_atom": 2.9, "centre_eV": -4.65, "lower_mark_eV": -9.3, "upper_mark_eV": -1.2}, "H 1s": {"electrons_per_atom": 0.7, "centre_eV": -5.44, "lower_mark_eV": -9.9, "upper_mark_eV": -2.6}, "N 2p": {"electrons_per_atom": 3.9, "centre_eV": -3.86, "lower_mark_eV": -9.1, "upper_mark_eV": -0.1}}, "shares_within_0.3_eV_of_the_valence_band_top_percent": {"N 2p": 59, "C 2p": 18, "H 1s": 15, "the rest": 8}, "shares_within_0.3_eV_of_the_conduction_band_bottom_percent": {"C 2p": 89, "H 1s": 2, "the rest": 9}, "shares_of_the_highest_filled_state_percent": {"N 2p": 56, "C 2p": 21, "H 1s": 15, "the rest": 8}, "shares_of_the_lowest_empty_state_percent": {"C 2p": 86, "H 1s": 3, "N 2p": 1, "the rest": 10}}, "structure": {"cell": {"a": 5.414, "b": 11.168, "c": 11.042, "alpha": 74.21, "beta": 88.77, "gamma": 81.12}, "sites": [["C", "2i", 0.0082, 0.0163, 0.3096], ["C", "2i", 0.0539, 0.9151, 0.2576], ["C", "2i", 0.1231, 0.7897, 0.0315], ["C", "2i", 0.1698, 0.1053, 0.2871], ["C", "2i", 0.1797, 0.6713, -0.0138], ["C", "2i", 0.1932, 0.4306, 0.3911], ["C", "2i", 0.1972, 0.5531, 0.0964], ["C", "2i", 0.202, 0.327, 0.4956], ["C", "2i", 0.2623, 0.9002, 0.1834], ["C", "2i", 0.3144, 0.7869, 0.1325], ["C", "2i", 0.3759, 0.0923, 0.2118], ["C", "2i", 0.3836, 0.5568, 0.1972], ["C", "2i", 0.3956, 0.4443, 0.3106], ["C", "2i", 0.3823, 0.7509, 0.5577], ["C", "2i", 0.3921, 0.6473, 0.6624], ["C", "2i", 0.4144, 0.2354, 0.5212], ["C", "2i", 0.422, 0.9902, 0.1607], ["H", "2i", 0.0633, 0.2046, 0.9276], ["H", "2i", 0.0704, 0.1548, 0.7245], ["H", "2i", 0.0138, 0.5458, 0.1396], ["H", "2i", 0.0375, 0.6715, 0.9174], ["H", "2i", 0.0282, 0.502, 0.3716], ["H", "2i", 0.0421, 0.3179, 0.5565], ["H", "2i", 0.1539, 0.9747, 0.6322], ["H", "2i", 0.1221, 0.8743, 0.9531], ["H", "2i", 0.1377, 0.1838, 0.3285], ["H", "2i", 0.2542, 0.4684, 0.0648], ["H", "2i", 0.2149, 0.8205, 0.536], ["H", "2i", 0.2321, 0.6367, 0.7231], ["H", "2i", 0.3584, 0.6711, 0.9373], ["H", "2i", 0.4234, 0.6728, 0.3078], ["H", "2i", 0.4236, 0.1538, 0.6021], ["H", "2i", 0.4135, 0.0212, 0.8954], ["H", "2i", 0.4292, 0.445, 0.8456], ["H", "2i", 0.5039, 0.1605, 0.1951], ["H", "2i", 0.4999, 0.7868, 0.0882], ["N", "2i", 0.3098, 0.6724, 0.2358]], "relaxed_in": "r²SCAN+rVV10", "starting_structure": "a measured one from the Crystallography Open Database"}, "ground_state": {"method": "r²SCAN+rVV10", "program": "our DFT code", "energy_above_hull_meV_per_atom": 125, "magnetic_order": "none"}, "notes_on_the_results": {"notes": ["The remaining notes are on the crystal's structure and ground state.", "Its volume ends 9% smaller than in the measured structure from which it began. The calculation leaves out thermal and zero-point expansion."]}, "run_times": {"this_property": ["Our DFT code, r²SCAN+rVV10 single point with density of states (74 atoms, 45 k-points, 396-point k-mesh for the density of states): 3.0 min on 16 vCPUs (AMD EPYC)."]}}